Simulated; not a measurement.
{"formula": "CaYCu10", "space_group": "Pmmm", "property": "Bader charges", "method": {"name": "r²SCAN, with Bader's analysis of the density", "program": "our DFT code", "known_error": "In our tests on over 100 crystals, our DFT code's and VASP's mean charges of an element differed by 0.01 e in the median, and by about 0.3 e at most, in perchlorates, where our DFT code's match a calculation with all the electrons."}, "notes": ["Sites are numbered by element in the order of the structure's list, and are given only where an element's atoms differ by 0.05 e or more.", "A Bader charge is not an oxidation state: in a salt it's usually smaller, and in an alloy it also counts how the atoms share the space.", "Our own script averages the atoms' charges, and gives any maximum of the density on a bond between two like atoms of a non-metal or metalloid to those atoms.", "Electrons between the atoms, as in an electride, count as an atom's unless the density has a maximum there."], "structure": {"cell": {"a": 4.011, "b": 5.029, "c": 8.702}, "sites": [["Ca", "1a", 0, 0, 0], ["Y", "1g", 0, 0.5, 0.5], ["Cu", "1d", 0.5, 0, 0.5], ["Cu", "1f", 0.5, 0.5, 0], ["Cu", "2q", 0, 0, 0.3343], ["Cu", "2r", 0, 0.5, 0.1673], ["Cu", "4v", 0.5, 0.2533, 0.2538]], "relaxed_in": "r²SCAN", "starting_structure": "a calculated one from the Alexandria database"}, "values": {"mean_charges_e": {"Ca": 1.39, "Y": 1.74, "Cu": -0.31}, "charges_of_unlike_sites_e": {"Cu1": -0.3, "Cu2": -0.29, "Cu3": -0.35, "Cu4": -0.33, "Cu5": -0.3}, "mean_basin_volumes_Å3": {"Ca": 13.2, "Y": 15.2, "Cu": 14.7}}, "ground_state": {"method": "r²SCAN", "program": "our DFT code", "energy_above_hull_meV_per_atom": 2, "magnetic_order": "none"}, "run_times": {"this_property": ["Our DFT code, r²SCAN single point with Bader charges (12 atoms, 504 k-points): 74 s on 4 vCPUs (AMD EPYC)."]}}